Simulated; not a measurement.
{"step": "Rh(CH3C(O)CHC(CH2)O)(acac)* → Rh(acac)* + CH3C(O)CHC(CH2)O*", "covered_by": "I*, 4 in the cell, or 2.5 a nm²", "abbreviations": {"acac": "acetylacetonate, C5H7O2"}, "face": "Rh(111)", "about": "Part of a network of reactions for the thermal atomic layer deposition of Rh on itself. The slab was cut from the crystal at rev-vdW-DF2's lattice (a = 3.811 Å), and is 6.6 Å thick, with its lowest 50% of atoms held. In rev-vdW-DF2's tests of this slab with Cl, CO and an adatom, a finer k-mesh than the energies' moved an energy of adsorption by up to 0.01 eV (0.6%), a wider cell (where the site was the same) by 0.04 eV (2.1%), and more held layers by 0.06 eV (3.0%), where the percentages are of those energies' mean size. The clean slab has no moment in rev-vdW-DF2, but r²SCAN+rVV10 has a magnetic state that is 3 meV an atom lower, which isn't used.", "method": "Plane-wave PAW DFT in our DFT code. rev-vdW-DF2 made the structures and vibrations, from starts that learned potentials proposed, and r²SCAN+rVV10, optB88-vdW and RPBE are single points on those structures. optB88-vdW is close kin to rev-vdW-DF2, so their agreement shows little. RPBE has no dispersion, so it binds large fragments too weakly, to the slab and to each other. A star marks what is adsorbed. Energies are electronic, with no zero-point energy unless they say so. PET-MAD ran with D3 dispersion. The slab is Rh100, with its lowest 50 atoms held, in a cell of 1.57 nm² by 25 Å, with a dipole correction. Its k-mesh is 2×2 shifted for structures and 3×3 for energies, which are extrapolated from a Gaussian smearing of 0.2 eV. Each energy had a search for lower electronic states. rev-vdW-DF2's also tested for a magnet, and the other methods have spin only where it found one. In a bond or a structure the slab's atoms are marked (s) and the layer's (l), and z is from the slab's highest atom under the layer alone. Atoms count as bonded within 1.22 times the sum of their covalent radii plus 0.1 Å, and hollows of different stacking aren't told apart. Wavenumbers are with the slab held still, so by the reduced mass the stretch of a bond to one of its atoms is too low, by up to about half where that atom is much the lighter. The layer is held still too, so the stretch of a heavy atom's bond to one of its light atoms can be several times too low. The layer's copies are spectators, and whatever the equation names is added to them. Every structure has that same count, which stay whole on the slab but are arranged anew, and its energy is taken against the layer alone, as its own search arranged it, which needn't be the lowest way. What is added can squeeze the spectators into the rest of a small cell, which can cost more than on a wide face at this coverage. Only a metal atom that is added, bare or in a complex, may bond to spectators, and not if one of its ligands is their like. Any other bond to one counts as another species, and so as another step. Whether such a layer would form, or last at a process's temperature, isn't tested here. Each reactant and product is at its lowest found, in a cell of its own with the whole layer.", "the_layer_alone_in_rev-vdW-DF2": {"copies_by_their_bonds": {"I to 3 Rh": 4}}, "search": "The learned potential PET-MAD began 32 scans, tried tops in 144 further arrangements of the spectators, and refined the lowest. DFT tried 3 of its lowest paths, and a lower one may exist. Moves between sites, of the spectators too, are taken to be faster than the step.", "known_errors": ["Against 15 barriers of small molecules on Ru, Rh, Ir and NiAl, derived from measurements (three are those of functionals that match molecular beams, one of them RPBE), the mean absolute error was 0.41 eV (46% of the mean size) in rev-vdW-DF2, 0.50 (55%) in r²SCAN+rVV10, 0.35 (39%) in optB88-vdW and 0.16 (18%) in RPBE. On average rev-vdW-DF2 put the 7 from the gas 0.56 eV (77%) too low, the 5 splittings on the surface 0.29 eV (31%) too low and the 3 recombinations 0.28 eV (22%) too high. In rev-vdW-DF2, 29 differences between them of over 0.2 eV (0.87 on average) were 58% off, and 86% had the right sign. So rev-vdW-DF2 missed our pass mark (0.2 eV and 25%, with differences under 50% off and 85% right in sign). RPBE met it. Trends between faces are barely tested. No measured case had a halogen, a precursor or a large ligand, or was on Mo or a silicide.", "In all 26 whole reactions that were checked against tabulated enthalpies (of metal halides, carbonyls and RuO₄), all four methods put the way from the gaseous precursor to the film too far uphill, by a mean 1.6 to 1.9 eV a molecule (47% to 57% of the mean size). Their spread doesn't show this error, and how it's shared among the steps is unknown.", "That check is of clean faces. Among spectators only two values were checked, water's binding among O on Ru and CO's barrier to burning among O on Rh (with 0.44 of a layer, against the measured 0.5), and the mean absolute error was 0.18 eV (20% of the mean size) in rev-vdW-DF2, 0.33 (37%) in r²SCAN+rVV10, 0.18 (21%) in optB88-vdW and 0.27 (30%) in RPBE. These are too few for a pass.", "A lower arrangement may exist. A fragment that is no step's reactant has seldom had such a start.", "Of 161 random states and tops on covered faces, a search twice as long from another seed found one lower by over 0.1 eV for 29 (18%), by 1.12 eV at most, and only a higher one for 25. It found one for 1 of the 2 that had none.", "In 14 random cases with no spin in the narrower cells, VASP's r²SCAN+rVV10 gave the saddles' heights over their two ends within 0.008 eV of this program's on average (1.0% of their mean size), and 0.04 eV at worst."], "outcome": "The top is a saddle that was converged on DFT's forces, with a negative curvature along its mode. DFT relaxations from its two sides gave the structures before and after it. Those could stop at 0.05 eV/Å, so either may be a shelf and no true minimum. It's the highest point of a path of several stages, not all of which DFT followed.", "top_above_the_reactants_eV": {"covered": {"rev-vdW-DF2": 1.38, "r²SCAN+rVV10": 1.55, "optB88-vdW": 1.39, "RPBE": 1.0, "range": "0.55 eV, 41% of their mean size (0.17 eV without RPBE)"}, "clean": {"rev-vdW-DF2": 1.29, "r²SCAN+rVV10": 1.36, "optB88-vdW": 1.26, "RPBE": 1.07}}, "top_above_the_products_eV": {"covered": {"rev-vdW-DF2": 0.9, "r²SCAN+rVV10": 0.97, "optB88-vdW": 0.89, "RPBE": 0.96, "range": "0.08 eV, 9% of their mean size (0.08 eV without RPBE)"}, "clean": {"rev-vdW-DF2": 0.36, "r²SCAN+rVV10": 0.27, "optB88-vdW": 0.37, "RPBE": 0.8}}, "reaction_energy_eV": {"covered": {"rev-vdW-DF2": 0.49, "r²SCAN+rVV10": 0.58, "optB88-vdW": 0.51, "RPBE": 0.04, "range": "0.54 eV, 133% of their mean size (0.09 eV without RPBE)", "signs": "agree"}, "clean": {"rev-vdW-DF2": 0.93, "r²SCAN+rVV10": 1.1, "optB88-vdW": 0.89, "RPBE": 0.27}}, "rise_of_the_top_from_the_clean_face_eV": {"rev-vdW-DF2": 0.38, "r²SCAN+rVV10": 0.49, "optB88-vdW": 0.3, "RPBE": 0.57, "range": "0.27 eV, 62% of their mean size (0.19 eV without RPBE)", "signs": "agree"}, "rates": {"about": "By transition-state theory, at kT/h over the highest in free energy of the top and the two sides, with no tunnelling, diffusion or count of equivalent paths. Where two fragments meet, a constant is per site, and is to be multiplied by both coverages. The adsorbate's atoms vibrate harmonically on a rigid slab, with imaginary modes and those under 50 cm⁻¹ raised to that, which understates the entropy of what is loosely bound. They leave out the layer's own vibrations and the entropy of its arrangements.", "°C": [200, 300, 400], "forward": {"rev-vdW-DF2_zero_point_change_to_the_top_eV": -0.07, "rev-vdW-DF2_prefactor_over_the_top_at_300_°C_per_s": "5.8e+13", "log10_rate_constant_per_s": {"rev-vdW-DF2": [-0.3, 2.2, 4.0], "r²SCAN+rVV10": [-2.1, 0.8, 2.8], "optB88-vdW": [-0.4, 2.1, 3.9], "RPBE": [3.8, 5.6, 6.9], "range": [5.9, 4.8, 4.1], "range_without_RPBE": [1.8, 1.4, 1.2]}}, "backward": {"rev-vdW-DF2_zero_point_change_to_the_top_eV": -0.02, "rev-vdW-DF2_prefactor_over_the_top_at_300_°C_per_s": "8.6e+12", "log10_rate_constant_per_s": {"rev-vdW-DF2": [3.5, 5.2, 6.3], "r²SCAN+rVV10": [2.7, 4.5, 5.8], "optB88-vdW": [3.6, 5.3, 6.4], "RPBE": [2.8, 4.6, 5.8], "range": [0.9, 0.8, 0.6], "range_without_RPBE": [0.9, 0.8, 0.6]}}}, "in_rev-vdW-DF2": {"apart": {"Rh(CH3C(O)CHC(CH2)O)(acac)*": "Rh to 2 Rh; C to 1 Rh (×4); O to 1 Rh (×2)", "Rh(acac)*": "Rh to 3 Rh; C to 1 Rh (×2); O to 1 Rh; Rh to a spectator's I", "CH3C(O)CHC(CH2)O*": "C to 1 Rh (×3); O to 1 Rh (×2)"}, "along_the_path": {"before": {"eV_against_the_top_on_the_structures_mesh": -0.54, "parting_Rh1–O14_Å": 2.09, "bonded": "Rh to 1 Rh; C to 1 Rh (×4); O to 1 Rh (×3); Rh to a spectator's I"}, "top": {"eV_against_the_top_on_the_structures_mesh": 0.0, "parting_Rh1–O14_Å": 3.28, "bonded": "Rh to 3 Rh; C to 1 Rh (×5); O to 1 Rh (×2); Rh to a spectator's I"}, "after": {"eV_against_the_top_on_the_structures_mesh": -0.43, "parting_Rh1–O14_Å": 4.06, "bonded": "Rh to 3 Rh; C to 1 Rh (×4); O to 1 Rh (×3); Rh to a spectator's I"}}, "at_the_top": {"bonds_to_the_slab_Å": {"Rh1–Rh(s)": [2.48, 2.79, 2.79], "C2–Rh(s)": [2.11], "C5–Rh(s)": [2.52], "O6–Rh(s)": [2.1], "C7–Rh(s)": [2.13], "C19–Rh(s)": [2.21], "O20–Rh(s)": [2.08], "C21–Rh(s)": [2.15]}, "own_bonds_Å": {"C2–C5": 1.46, "C5–O6": 1.31, "C5–C7": 1.47, "C7–C9": 1.48, "C9–C10": 1.5, "C9–O14": 1.24, "C15–C19": 1.52, "Rh1–O20": 2.08, "C19–O20": 1.39, "C19–C21": 1.49, "C21–C23": 1.45, "C23–C24": 1.51, "Rh1–O28": 2.06, "C23–O28": 1.27}, "bader_charge_e": -0.87, "bader_charges_e": {"Rh1": 0.47, "C2": -0.11, "C5": 0.69, "O6": -1.06, "C7": -0.13, "C9": 0.9, "C10": -0.0, "O14": -1.1, "C15": 0.02, "C19": 0.45, "O20": -0.94, "C21": -0.11, "C23": 0.78, "C24": 0.01, "O28": -1.07}, "work_function_eV": {"the_layer_alone": 4.67, "with_it": 4.16}, "wavenumbers_cm-1": "110i 48 61 70 79 86 106 110 114 122 139 153 160 169 181 207 225 241 250 267 288 296 349 373 400 410 442 446 486 515 544 549 591 626 636 644 702 800 801 842 896 921 921 924 949 972 985 988 991 996 1004 1064 1150 1156 1178 1182 1283 1325 1331 1332 1346 1358 1394 1402 1403 1407 1414 1417 1418 1465 1550 2895 2928 2934 2981 2989 2989 2992 2992 2994 3023 3042 3051 3071", "to_the_nearest_spectators_Å": ["Rh1–I(l) 2.65", "H22–I(l) 2.87", "H16–I(l) 2.99"], "structure_Å": "Rh1 0.00 0.00 2.12; C2 -1.44 5.73 2.16; H3 -2.29 6.27 2.58; H4 -0.47 6.08 2.53; C5 -1.58 4.28 2.11; O6 -0.51 3.52 2.09; C7 -2.93 3.71 2.16; H8 -3.65 4.46 2.51; C9 -3.18 2.40 2.80; C10 -3.69 2.41 4.21; H11 -2.96 2.92 4.87; H12 -4.63 2.99 4.26; H13 -3.87 1.39 4.57; O14 -3.00 1.31 2.23; C15 3.75 1.54 3.15; H16 3.70 2.62 3.00; H17 3.34 1.30 4.15; H18 4.81 1.22 3.12; C19 2.94 0.80 2.10; O20 1.64 1.28 2.03; C21 3.08 -0.69 2.13; H22 4.14 -0.97 2.27; C23 2.24 -1.55 2.93; C24 2.82 -2.85 3.42; H25 2.06 -3.64 3.38; H26 3.70 -3.15 2.83; H27 3.13 -2.73 4.48; O28 1.07 -1.28 3.33; Rh(s) -0.06 -1.10 -0.11; Rh(s) -1.44 1.22 0.06; Rh(s) 1.26 1.28 -0.01; Rh(s) -1.46 5.95 0.06; Rh(s) -2.83 3.62 0.03; Rh(s) -0.12 3.57 0.03; Rh(s) 3.89 1.23 0.15; Rh(s) 2.63 -1.14 0.07; I(l) -1.90 -1.84 2.29; I(l) 6.84 -1.92 2.20; I(l) 2.59 5.27 2.16"}}, "notes": ["Some of the clean face's values are from a cell of another width.", "On the clean face, the reactants are still whole on both sides of the saddle, so it only changes how they're bound."], "run_times": ["a search for a fragment's layers with the learned potential PET-MAD (120 atoms): 3,803 s on 16 vCPUs (Intel Xeon).", "anneals by molecular dynamics, and relaxations with a learned potential, and not DFT (104 atoms): 115 s on one shared H100.", "relaxations with a learned potential, and not DFT (104 atoms): 1 s on one shared H100.", "rev-vdW-DF2 relaxation of a slab in our DFT code, 4 runs (104 atoms): 93 to 183 s each on 16 vCPUs (AMD EPYC, Intel Xeon).", "rev-vdW-DF2 single point on a slab in our DFT code, with a search for lower electronic states, 4 runs (104 to 132 atoms): 63 to 2,181 s each on 16 vCPUs (AMD EPYC, Intel Xeon).", "a search for a fragment's poses with the learned potential PET-MAD (128 atoms): 580 s on 16 vCPUs (AMD EPYC).", "a search for a step's saddles with the learned potential PET-MAD, 2 runs (128 to 132 atoms): 2,026 to 4,065 s each on 16 vCPUs (AMD EPYC).", "a search for a fragment's poses among spectators with the learned potential PET-MAD (132 atoms): 980 s on 16 vCPUs (AMD EPYC).", "rev-vdW-DF2 search for a saddle and its ends in our DFT code, with the learned potential PET-MAD choosing the steps (132 atoms): 4,047 s on 16 vCPUs (Intel Xeon).", "r²SCAN+rVV10 single point on a slab in our DFT code, with a search for lower electronic states, 2 runs (104 to 132 atoms): 342 to 774 s each on 16 vCPUs (AMD EPYC, Intel Xeon).", "optB88-vdW single point on a slab in our DFT code, with a search for lower electronic states, 2 runs (104 to 132 atoms): 103 to 122 s each on 16 vCPUs (AMD EPYC).", "RPBE single point on a slab in our DFT code, with a search for lower electronic states, 2 runs (104 to 132 atoms): 90 to 173 s each on 16 vCPUs (AMD EPYC, Intel Xeon).", "rev-vdW-DF2 force constants of an adsorbate by finite differences in our DFT code, 5 runs (132 atoms): 1,319 to 1,575 s each on 16 vCPUs (AMD EPYC)."]}